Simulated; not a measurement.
{"series": "Ions by the loss of Cl from SiCl(NH2)ₙ, in the gas", "what_changes": "the number of NH2 ligands, n", "about": "These values are gathered from the members' own records, and the series may have further members that aren't given here. A pair of members is compared in the methods that have both. The methods disagree on it if two put it in opposite orders, each by more than any stated margin, and it's otherwise too close to tell if one is within that margin. Signs are counted likewise. A percentage is null where the mean size is within the margin. Agreement between methods doesn't show that they're right.", "quantities": [{"quantity": "the threshold at 0 K of dissociative attachment, with the electron on what is lost, in eV", "methods_and_checks": ["A threshold is the least energy that an electron has to bring for the parts at rest, with no barrier or resonance calculated, and a negative one means that the step gives out energy. Single points in PySCF, in a triple-zeta basis with diffuse functions (quadruple zeta for CCSD(T)), on ωB97X-D3(BJ) structures, with a shared spin–orbit shift and, unless the value is vertical, zero-point energy. A member may never have been made. Each ion has the lowest form that any start reached. Other isomers weren't searched for, and may lie lower. Thresholds of attachment aren't checked against measurements."], "members": [{"member": "e⁻ + SiCl → Si + Cl⁻", "ωB97M-V": 0.88, "PBE0-D3(BJ)": 0.9, "r²SCAN-D4": 0.88, "B2GP-PLYP-D3(BJ)": 0.82, "CCSD(T)": 0.8}, {"member": "e⁻ + SiCl(NH2) → Si(NH2) + Cl⁻", "ωB97M-V": 1.02, "PBE0-D3(BJ)": 0.93, "r²SCAN-D4": 0.9, "B2GP-PLYP-D3(BJ)": 0.94, "CCSD(T)": 0.95}, {"member": "e⁻ + SiCl(NH2)2 → Si(NH2)2 + Cl⁻", "ωB97M-V": -0.95, "PBE0-D3(BJ)": -0.61, "r²SCAN-D4": -0.53, "B2GP-PLYP-D3(BJ)": -0.76, "CCSD(T)": -0.83}, {"member": "e⁻ + SiCl(NH2)3 → Si(NH2)3 + Cl⁻", "ωB97M-V": 1.62, "PBE0-D3(BJ)": 1.47, "r²SCAN-D4": 1.41, "B2GP-PLYP-D3(BJ)": 1.54, "CCSD(T)": 1.6}], "agreement": {"margin": 0.05, "all methods": {"on_each_member's_sign": {"agree": 4, "disagree": 0}, "on_each_pair's_order": {"agree": 5, "disagree": 0, "too_close_to_tell": 1}}, "PBE0-D3(BJ) against ωB97M-V": {"on_each_member's_sign": {"agree": 4, "disagree": 0}, "on_each_pair's_order": {"agree": 5, "disagree": 0, "too_close_to_tell": 1}, "mean_difference": 0.03, "mean_absolute_difference_as_percent_of_the_mean_size": 13.4, "mean_absolute_difference_in_changes_between_members_as_percent_of_their_mean_size": 20.1}, "r²SCAN-D4 against ωB97M-V": {"on_each_member's_sign": {"agree": 4, "disagree": 0}, "on_each_pair's_order": {"agree": 5, "disagree": 0, "too_close_to_tell": 1}, "mean_difference": 0.0225, "mean_absolute_difference_as_percent_of_the_mean_size": 16.8, "mean_absolute_difference_in_changes_between_members_as_percent_of_their_mean_size": 25.6}, "B2GP-PLYP-D3(BJ) against ωB97M-V": {"on_each_member's_sign": {"agree": 4, "disagree": 0}, "on_each_pair's_order": {"agree": 6, "disagree": 0}, "mean_difference": -0.0075, "mean_absolute_difference_as_percent_of_the_mean_size": 9.2, "mean_absolute_difference_in_changes_between_members_as_percent_of_their_mean_size": 10.6}, "CCSD(T) against ωB97M-V": {"on_each_member's_sign": {"agree": 4, "disagree": 0}, "on_each_pair's_order": {"agree": 6, "disagree": 0}, "mean_difference": -0.0125, "mean_absolute_difference_as_percent_of_the_mean_size": 6.5, "mean_absolute_difference_in_changes_between_members_as_percent_of_their_mean_size": 8.3}}}, {"quantity": "the threshold at 0 K of dissociative ionisation, in eV", "methods_and_checks": ["A threshold is the least energy that an electron has to bring for the parts at rest, with no barrier or resonance calculated, and a negative one means that the step gives out energy. Single points in PySCF, in a triple-zeta basis with diffuse functions (quadruple zeta for CCSD(T)), on ωB97X-D3(BJ) structures, with a shared spin–orbit shift and, unless the value is vertical, zero-point energy. A member may never have been made. Each ion has the lowest form that any start reached. Other isomers weren't searched for, and may lie lower. The check that follows covers only the members that are marked as within it. On 16 measured thresholds of dissociative ionisation (of halomethanes, three hydrides and three carbonyls), ωB97M-V is off by a mean of 0.25 eV (2.1%), which passes the limit of 3% that was set beforehand, as do its trends."], "members": [{"member": "e⁻ + SiCl → Si⁺ + Cl + 2 e⁻", "ωB97M-V": 12.36, "PBE0-D3(BJ)": 12.61, "r²SCAN-D4": 12.74, "B2GP-PLYP-D3(BJ)": 12.33, "CCSD(T)": 12.44}, {"member": "e⁻ + SiCl(NH2) → Si(NH2)⁺ + Cl + 2 e⁻", "ωB97M-V": 11.24, "PBE0-D3(BJ)": 11.42, "r²SCAN-D4": 11.5, "B2GP-PLYP-D3(BJ)": 11.24, "CCSD(T)": 11.3}, {"member": "e⁻ + SiCl(NH2)2 → Si(NH2)2⁺ + Cl + 2 e⁻", "ωB97M-V": 10.92, "PBE0-D3(BJ)": 11.0, "r²SCAN-D4": 11.01, "B2GP-PLYP-D3(BJ)": 10.88, "CCSD(T)": 10.96}, {"member": "e⁻ + SiCl(NH2)3 → Si(NH2)3⁺ + Cl + 2 e⁻", "ωB97M-V": 10.43, "PBE0-D3(BJ)": 10.42, "r²SCAN-D4": 10.45, "B2GP-PLYP-D3(BJ)": 10.35, "CCSD(T)": 10.47}], "agreement": {"margin": 0.05, "all methods": {"on_each_member's_sign": {"agree": 4, "disagree": 0}, "on_each_pair's_order": {"agree": 6, "disagree": 0}}, "PBE0-D3(BJ) against ωB97M-V": {"on_each_member's_sign": {"agree": 4, "disagree": 0}, "on_each_pair's_order": {"agree": 6, "disagree": 0}, "mean_difference": 0.125, "mean_absolute_difference_as_percent_of_the_mean_size": 1.2, "mean_absolute_difference_in_changes_between_members_as_percent_of_their_mean_size": 14.4}, "r²SCAN-D4 against ωB97M-V": {"on_each_member's_sign": {"agree": 4, "disagree": 0}, "on_each_pair's_order": {"agree": 6, "disagree": 0}, "mean_difference": 0.188, "mean_absolute_difference_as_percent_of_the_mean_size": 1.7, "mean_absolute_difference_in_changes_between_members_as_percent_of_their_mean_size": 20.5}, "B2GP-PLYP-D3(BJ) against ωB97M-V": {"on_each_member's_sign": {"agree": 4, "disagree": 0}, "on_each_pair's_order": {"agree": 6, "disagree": 0}, "mean_difference": -0.0375, "mean_absolute_difference_as_percent_of_the_mean_size": 0.3, "mean_absolute_difference_in_changes_between_members_as_percent_of_their_mean_size": 4.1}, "CCSD(T) against ωB97M-V": {"on_each_member's_sign": {"agree": 4, "disagree": 0}, "on_each_pair's_order": {"agree": 6, "disagree": 0}, "mean_difference": 0.055, "mean_absolute_difference_as_percent_of_the_mean_size": 0.5, "mean_absolute_difference_in_changes_between_members_as_percent_of_their_mean_size": 2.3}}}, {"quantity": "the threshold at 0 K of dissociative attachment, with the electron on what remains, in eV", "methods_and_checks": ["A threshold is the least energy that an electron has to bring for the parts at rest, with no barrier or resonance calculated, and a negative one means that the step gives out energy. Single points in PySCF, in a triple-zeta basis with diffuse functions (quadruple zeta for CCSD(T)), on ωB97X-D3(BJ) structures, with a shared spin–orbit shift and, unless the value is vertical, zero-point energy. A member may never have been made. Each ion has the lowest form that any start reached. Other isomers weren't searched for, and may lie lower. Thresholds of attachment aren't checked against measurements."], "members": [{"member": "e⁻ + SiCl → Si⁻ + Cl", "ωB97M-V": 3.19, "PBE0-D3(BJ)": 2.97, "r²SCAN-D4": 2.92, "B2GP-PLYP-D3(BJ)": 3.08, "CCSD(T)": 2.92}, {"member": "e⁻ + SiCl(NH2) → Si(NH2)⁻ + Cl", "note": "The singlet of Si(NH2)⁻ lies too close to its triplet to be sure of its spin.", "ωB97M-V": 4.68, "PBE0-D3(BJ)": 4.35, "r²SCAN-D4": 4.3, "B2GP-PLYP-D3(BJ)": 4.5, "CCSD(T)": 4.44}, {"member": "e⁻ + SiCl(NH2)3 → Si(NH2)3⁻ + Cl", "ωB97M-V": 4.39, "PBE0-D3(BJ)": 4.39, "r²SCAN-D4": 4.43, "B2GP-PLYP-D3(BJ)": 4.39, "CCSD(T)": 4.31}], "agreement": {"margin": 0.05, "all methods": {"on_each_member's_sign": {"agree": 3, "disagree": 0}, "on_each_pair's_order": {"agree": 2, "disagree": 1}}, "PBE0-D3(BJ) against ωB97M-V": {"on_each_member's_sign": {"agree": 3, "disagree": 0}, "on_each_pair's_order": {"agree": 2, "disagree": 0, "too_close_to_tell": 1}, "mean_difference": -0.183, "mean_absolute_difference_as_percent_of_the_mean_size": 4.5, "mean_absolute_difference_in_changes_between_members_as_percent_of_their_mean_size": 22.1}, "r²SCAN-D4 against ωB97M-V": {"on_each_member's_sign": {"agree": 3, "disagree": 0}, "on_each_pair's_order": {"agree": 2, "disagree": 1}, "mean_difference": -0.203, "mean_absolute_difference_as_percent_of_the_mean_size": 5.6, "mean_absolute_difference_in_changes_between_members_as_percent_of_their_mean_size": 28.2}, "B2GP-PLYP-D3(BJ) against ωB97M-V": {"on_each_member's_sign": {"agree": 3, "disagree": 0}, "on_each_pair's_order": {"agree": 3, "disagree": 0}, "mean_difference": -0.0967, "mean_absolute_difference_as_percent_of_the_mean_size": 2.4, "mean_absolute_difference_in_changes_between_members_as_percent_of_their_mean_size": 12.1}, "CCSD(T) against ωB97M-V": {"on_each_member's_sign": {"agree": 3, "disagree": 0}, "on_each_pair's_order": {"agree": 3, "disagree": 0}, "mean_difference": -0.197, "mean_absolute_difference_as_percent_of_the_mean_size": 4.8, "mean_absolute_difference_in_changes_between_members_as_percent_of_their_mean_size": 12.8}}}]}